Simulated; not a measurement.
{"material": "amorphous SiO₂/largely crystalline HfO₂ with an oxide layer of 75% Sr and 25% In", "family": "dipole layers between amorphous silica and largely crystalline hafnia", "design": {"dopant": "Sr", "codopant": "In", "share": 25}, "added_cations_1e14_per_cm2": {"In": 1.81, "Sr": 5.44}, "method": "Learned potentials made this structure. NEP89 quenched the two films, and PET-MAD relaxed them, and then, with every mass set to 25 u, melted the middle of the stack at 5000 K, held it at 3200 K for 4.5 ps, cooled it to 1400 K in 9 ps and then to 100 K, and relaxed it. r²SCAN at 500 eV (PAW, Γ point, dipole correction) then relaxed it for up to 12 steps, towards 0.12 eV/Å. Atoms tagged 0 stayed where the potentials put them, and those tagged 2 moved as one body. The undoped stacks' and crystalline oxides' values were calculated beforehand in the DFT code, with the same PAW files. A threshold shift is the vacuum step of a blank, which is the same stack with a layer of HfO₂, less this stack's.", "check_against_measurements": "This method missed its check: for six elements, differences between mean shifts were 0.32 V off, where 0.25 was allowed and predicting no change gives 0.44. That supports a large change's direction, and not its size. The other quantities are unchecked. No measured shift was compared for In. Measured with Sr alone, in other stacks: the most negative of five caps of unknown dose (Kirsch et al., Applied Physics Letters, 2008), whose shifts were 0.25 to 0.6 V in size (Sivasubramani et al., VLSI Symposium 2007).", "limits": "There is no silicon channel, gate metal or fixed charge, and the layer was put at the interface by hand. The potentials have no explicit long-range electrostatics. PET-MAD's energies favour large dipoles more than r²SCAN's do, so it probably exaggerates differences between layers. The slab's free faces can set its gap. The melt's height is fixed by an assumed volume for each oxide, which the added thickness mostly repeats.", "note": "This is one small glass. Its step scatters from glass to glass by 0.6 to 1.2 V, depending on the layer, so only the mean of many is a prediction. A state's shares are as the DFT code divides it among the atoms, and another division would give other shares.", "zero_of_the_shifts": "The blank only adds HfO₂ to HfO₂, which should shift nothing, yet its vacuum step lies 0.26 ± 0.05 V from that of the stack with no layer, for an unknown cause. So the zero of these shifts is unsure by about that much, and those from the blank were mostly more negative than the measured ones.", "threshold_shift_of_all_cells_V": {"mean": -1.067, "standard_error": 0.08, "cells": 127, "mean_from_the_stack_with_no_layer": -0.805}, "r2SCAN": {"vacuum_step_hafnia_less_silica_eV": -1.43, "slab_gap_eV": 3.31, "highest_filled_state_shares": {"O": 0.95, "Si": 0.04, "Hf": 0.0, "Sr": 0.01, "In": 0.0}, "lowest_empty_state_shares": {"O": 0.57, "Si": 0.02, "Hf": 0.1, "Sr": 0.12, "In": 0.2}, "threshold_shift_V": -0.569, "largest_force_left_eV_per_angstrom": 0.103, "dopants": {"In": {"effective_coordination_number": 5.17, "oxygen_bond_angstrom": 2.157, "share_of_its_oxygens_on_Si": 0.11, "share_of_its_oxygens_on_Hf": 0.78}, "Sr": {"effective_coordination_number": 4.94, "oxygen_bond_angstrom": 2.509, "share_of_its_oxygens_on_Si": 0.7, "share_of_its_oxygens_on_Hf": 0.3}}, "Si_O_Si_bridges": 43, "oxygens_on_one_Si": 10, "O_O_bonds": 0}, "HSE06_on_that_structure": {"vacuum_step_hafnia_less_silica_eV": -1.506, "slab_gap_eV": 4.398}, "structure_from_the_learned_potentials": {"cell_angstrom": [10.5, 10.5, 29.0], "elements": "O O O O Si O O Si O O O Si O O Si O O Si O O O O O O O O O O Si O Si O Si O O Si O Si O O O O Si O Si O O Si O O Si Si Si O O Si O O O O O Si Si O Si Si O Si Si Si O O O O O O O O O O O Hf Hf O Hf Hf O O O O O O O O O O O O O Hf O Hf O Hf O O O Hf O O O O Hf O O O O O Hf O Hf O Hf Hf Hf Hf Hf Hf Hf Hf O O O Hf Hf O O Hf O O O Hf O Hf O O Sr O O O In O O Sr Sr O Sr In Sr O Sr", "tags": "10111101010011110011001101001001100010001001010101010111000000010100100111211111222121211122212122222212121112221111221211211111212212222222111211111111111111111", "positions_angstrom": [[1.284, 1.93, 9.895], [8.316, 8.392, 5.399], [2.54, 5.488, 12.057], [2.038, 0.429, 11.921], [1.642, 1.969, 11.53], [9.027, 4.67, 13.893], [6.318, 6.711, 5.22], [4.59, 2.676, 11.572], [1.421, 1.264, 5.474], [6.862, 0.482, 10.116], [6.534, 1.057, 5.899], [5.37, 5.598, 5.912], [4.501, 9.613, 10.326], [3.954, 5.129, 9.641], [9.744, 8.596, 13.159], [8.958, 3.35, 16.161], [9.181, 1.003, 5.54], [1.27, 0.757, 8.771], [6.021, 0.811, 15.056], [8.036, 2.119, 13.736], [0.269, 9.429, 5.675], [5.67, 9.144, 5.707], [9.472, 7.315, 12.121], [3.416, 7.547, 9.011], [2.613, 5.385, 7.515], [7.142, 6.661, 11.185], [7.86, 4.992, 8.076], [8.038, 2.604, 7.257], [3.926, 5.443, 11.236], [3.978, 0.631, 5.675], [2.709, 4.539, 6.131], [9.461, 6.32, 9.838], [3.728, 8.217, 10.455], [3.137, 3.019, 6.428], [5.168, 0.045, 7.972], [8.206, 8.943, 8.299], [1.062, 9.898, 9.645], [0.126, 0.5, 6.058], [1.202, 4.577, 5.539], [2.591, 0.856, 7.844], [4.992, 4.288, 11.723], [9.595, 8.329, 7.721], [6.825, 8.054, 5.982], [4.426, 7.052, 11.415], [2.78, 1.459, 6.343], [4.68, 1.801, 10.195], [8.992, 4.563, 5.737], [8.49, 7.288, 10.712], [10.44, 6.802, 5.746], [3.005, 2.754, 11.887], [10.389, 5.257, 6.219], [1.268, 9.695, 11.244], [3.793, 6.082, 8.356], [10.316, 9.664, 12.001], [9.332, 3.774, 10.0], [6.39, 1.995, 14.116], [3.939, 5.173, 5.243], [8.042, 10.459, 7.734], [7.034, 8.044, 7.61], [0.086, 0.824, 7.67], [4.993, 6.322, 7.313], [9.786, 8.22, 6.105], [7.77, 4.099, 6.727], [8.352, 8.704, 9.901], [9.235, 4.966, 8.946], [5.379, 0.372, 9.615], [6.305, 4.276, 6.068], [5.329, 0.082, 6.349], [8.334, 3.465, 14.693], [7.97, 1.132, 6.622], [10.423, 5.112, 7.854], [2.314, 8.439, 11.363], [2.119, 1.749, 18.051], [9.856, 3.481, 20.067], [5.744, 7.027, 23.725], [1.854, 4.894, 17.899], [4.594, 3.582, 19.965], [4.593, 8.872, 18.004], [4.6, 10.457, 20.113], [4.609, 1.672, 18.188], [8.507, 1.776, 21.963], [1.787, 8.773, 23.352], [4.373, 0.024, 22.252], [5.48, 6.587, 15.155], [9.621, 3.526, 22.252], [5.902, 5.302, 19.604], [5.785, 5.27, 21.769], [9.665, 5.238, 18.262], [7.13, 3.554, 19.822], [9.863, 7.156, 20.04], [8.186, 7.022, 23.778], [2.935, 0.024, 23.776], [3.258, 5.274, 21.964], [2.172, 6.974, 15.99], [0.494, 7.026, 23.724], [1.897, 3.494, 19.945], [5.744, 3.523, 23.727], [0.537, 8.772, 21.767], [2.935, 3.523, 23.78], [1.786, 5.273, 23.352], [8.186, 0.023, 23.776], [7.039, 8.772, 23.353], [1.964, 9.142, 17.721], [1.787, 1.771, 23.352], [9.414, 7.066, 16.349], [0.535, 5.274, 21.766], [9.873, 10.49, 20.158], [0.802, 8.807, 19.659], [4.714, 7.058, 20.166], [3.258, 1.775, 21.963], [8.509, 8.773, 21.963], [8.506, 5.275, 21.962], [8.762, 7.166, 18.282], [7.354, 1.67, 18.085], [4.567, 5.576, 18.034], [1.826, 7.046, 19.492], [8.186, 3.525, 23.779], [5.785, 1.766, 21.77], [5.497, 4.939, 16.272], [0.534, 1.765, 21.768], [3.283, 3.438, 18.262], [7.098, 10.478, 19.977], [7.038, 1.772, 23.354], [5.918, 8.702, 19.595], [3.341, 0.081, 18.492], [0.758, 5.188, 19.609], [0.766, 1.807, 19.66], [8.536, 3.407, 18.324], [4.372, 3.525, 22.256], [5.989, 1.786, 19.64], [2.935, 7.023, 23.777], [5.786, 8.771, 21.769], [1.925, 0.011, 19.945], [9.623, 0.024, 22.251], [7.038, 5.273, 23.354], [3.258, 8.774, 21.962], [0.495, 3.526, 23.722], [4.373, 7.026, 22.253], [5.745, 0.025, 23.725], [0.494, 0.024, 23.724], [9.838, 1.705, 18.221], [8.552, 0.08, 18.617], [7.137, 6.937, 19.495], [9.623, 7.024, 22.25], [0.366, 2.561, 12.246], [7.004, 4.863, 17.64], [7.29, 6.386, 13.443], [8.372, 8.824, 13.939], [3.969, 3.747, 16.34], [5.534, 2.04, 12.741], [0.585, 8.335, 16.247], [9.94, 8.956, 18.094], [6.589, 3.611, 14.838], [2.91, 7.278, 13.684], [0.104, 4.897, 11.801], [7.427, 8.916, 17.931], [6.566, 9.135, 15.681], [3.168, 7.156, 17.874], [8.701, 1.646, 11.028], [0.557, 8.323, 14.107], [0.327, 5.041, 16.047]]}, "structure_after_r2SCAN": {"cell_angstrom": [10.5, 10.5, 29.0], "elements": "O O O O Si O O Si O O O Si O O Si O O Si O O O O O O O O O O Si O Si O Si O O Si O Si O O O O Si O Si O O Si O O Si Si Si O O Si O O O O O Si Si O Si Si O Si Si Si O O O O O O O O O O O Hf Hf O Hf Hf O O O O O O O O O O O O O Hf O Hf O Hf O O O Hf O O O O Hf O O O O O Hf O Hf O Hf Hf Hf Hf Hf Hf Hf Hf O O O Hf Hf O O Hf O O O Hf O Hf O O Sr O O O In O O Sr Sr O Sr In Sr O Sr", "tags": "10111101010011110011001101001001100010001001010101010111000000010100100111211111222121211122212122222212121112221111221211211111212212222222111211111111111111111", "positions_angstrom": [[1.173, 1.895, 9.917], [8.316, 8.392, 5.399], [2.644, 5.477, 12.031], [2.098, 0.428, 11.889], [1.629, 1.95, 11.53], [9.03, 4.372, 13.535], [6.318, 6.711, 5.22], [4.547, 2.658, 11.411], [1.421, 1.264, 5.474], [6.843, 0.516, 10.106], [6.534, 1.057, 5.899], [5.37, 5.598, 5.912], [4.524, 9.61, 10.306], [3.996, 5.107, 9.607], [9.834, 8.662, 13.034], [8.992, 2.948, 15.725], [9.181, 1.003, 5.54], [1.27, 0.757, 8.771], [5.948, 0.566, 14.75], [7.969, 1.816, 13.35], [0.269, 9.429, 5.675], [5.67, 9.144, 5.707], [9.585, 7.345, 12.05], [3.406, 7.542, 8.988], [2.613, 5.385, 7.515], [7.194, 6.685, 11.353], [7.86, 4.992, 8.076], [8.038, 2.604, 7.257], [4.02, 5.428, 11.197], [3.978, 0.631, 5.675], [2.709, 4.539, 6.131], [9.416, 6.318, 9.824], [3.768, 8.207, 10.42], [3.137, 3.019, 6.428], [5.168, 0.045, 7.972], [8.206, 8.943, 8.299], [1.174, 9.864, 9.592], [0.126, 0.5, 6.058], [1.202, 4.577, 5.539], [2.591, 0.856, 7.844], [5.045, 4.222, 11.638], [9.595, 8.329, 7.721], [6.825, 8.054, 5.982], [4.502, 7.04, 11.331], [2.78, 1.459, 6.343], [4.614, 1.806, 10.027], [8.992, 4.563, 5.737], [8.491, 7.292, 10.736], [10.44, 6.802, 5.746], [2.97, 2.806, 11.735], [10.389, 5.257, 6.219], [1.348, 9.688, 11.195], [3.793, 6.082, 8.356], [10.349, 9.721, 11.859], [9.375, 3.762, 9.968], [6.337, 1.737, 13.811], [3.939, 5.173, 5.243], [8.042, 10.459, 7.734], [7.034, 8.044, 7.61], [0.086, 0.824, 7.67], [4.993, 6.322, 7.313], [9.786, 8.22, 6.105], [7.77, 4.099, 6.727], [8.324, 8.699, 9.902], [9.235, 4.966, 8.946], [5.371, 0.377, 9.586], [6.305, 4.276, 6.068], [5.329, 0.082, 6.349], [8.339, 3.147, 14.286], [7.97, 1.132, 6.622], [10.423, 5.112, 7.854], [2.374, 8.426, 11.344], [2.078, 1.329, 17.55], [9.806, 3.065, 19.556], [5.671, 6.622, 23.211], [1.837, 4.447, 17.43], [4.556, 3.163, 19.464], [4.581, 8.508, 17.455], [4.553, 10.039, 19.608], [4.579, 1.245, 17.685], [8.434, 1.37, 21.449], [1.714, 8.367, 22.837], [4.3, -0.381, 21.738], [5.405, 6.338, 14.818], [9.547, 3.12, 21.738], [5.875, 4.892, 19.118], [5.712, 4.865, 21.255], [9.674, 4.816, 17.748], [7.084, 3.161, 19.287], [9.777, 6.746, 19.527], [8.113, 6.616, 23.263], [2.861, -0.382, 23.262], [3.185, 4.869, 21.45], [2.096, 6.558, 15.652], [0.42, 6.62, 23.209], [1.862, 3.06, 19.469], [5.671, 3.118, 23.213], [0.463, 8.366, 21.252], [2.862, 3.118, 23.265], [1.713, 4.868, 22.837], [8.112, -0.382, 23.262], [6.966, 8.367, 22.839], [1.929, 8.716, 17.338], [1.714, 1.366, 22.838], [9.319, 6.611, 15.804], [0.462, 4.869, 21.251], [9.819, 10.066, 19.645], [0.737, 8.389, 19.181], [4.614, 6.689, 19.616], [3.184, 1.37, 21.449], [8.436, 8.368, 21.448], [8.433, 4.869, 21.447], [8.67, 6.67, 17.779], [7.322, 1.263, 17.586], [4.523, 5.137, 17.587], [1.754, 6.612, 19.049], [8.112, 3.12, 23.265], [5.712, 1.36, 21.255], [5.444, 4.616, 15.814], [0.461, 1.359, 21.253], [3.262, 3.006, 17.759], [7.058, 10.081, 19.475], [6.964, 1.366, 22.839], [5.88, 8.308, 19.098], [3.276, -0.323, 18.026], [0.727, 4.752, 19.117], [0.729, 1.388, 19.16], [8.525, 2.993, 17.823], [4.299, 3.119, 21.742], [5.95, 1.383, 19.13], [2.862, 6.618, 23.263], [5.712, 8.366, 21.255], [1.872, -0.387, 19.484], [9.55, -0.381, 21.736], [6.964, 4.868, 22.84], [3.184, 8.368, 21.448], [0.421, 3.12, 23.207], [4.299, 6.62, 21.738], [5.672, -0.381, 23.211], [0.42, -0.382, 23.209], [9.805, 1.278, 17.721], [8.51, -0.34, 18.117], [7.081, 6.536, 19.065], [9.55, 6.619, 21.736], [0.393, 2.549, 12.3], [7.02, 4.596, 17.153], [7.652, 6.357, 13.607], [8.502, 8.861, 13.88], [3.968, 3.358, 15.85], [5.387, 1.861, 12.533], [0.51, 7.93, 15.872], [9.871, 8.496, 17.604], [6.62, 3.319, 14.521], [3.106, 7.22, 13.607], [0.221, 4.885, 11.659], [7.372, 8.478, 17.48], [6.35, 8.923, 15.381], [3.163, 6.754, 17.503], [8.786, 1.584, 10.873], [0.702, 8.403, 13.89], [0.413, 4.585, 15.541]]}, "run_times": ["melt and quench of 2 cells with the learned potential PET-MAD, 64 runs (161 atoms): 3,834 to 8,552 s each on 4 vCPUs (AMD EPYC).", "r²SCAN relaxation, 128 runs (161 atoms): 103 to 1,333 s each on 16 vCPUs (AMD EPYC, Intel Xeon).", "HSE06 single point, 4 runs (161 atoms): 414 to 574 s each on 16 vCPUs (AMD EPYC)."]}